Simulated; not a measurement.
{"formula": "NaCr3O8", "space_group": "C2/m", "property": "magnetic ground state among collinear orders", "method": {"name": "r²SCAN+U (U = 1 eV on Cr)", "program": "dft", "known_error": "On oxides and halides with a U in our tests, it told rightly whether a magnet has a net moment or is an antiferromagnet in 158 of 184, missed measured ordered moments by 0.3 μB on average, and gave an order to 10 of 11 that really have none. Its competing phases and elements may have used one too. Put on one zero, their energies agreed within 0.13 meV per atom in nine of ten, but about one magnetic run in fifty ended in another state."}, "notes": ["The moments are spins alone, and a site's is that within a sphere whose radius is about 0.4 of its atom's shortest bond.", "A label such as Cr1 counts that element's sites, in the structure's order.", "In our tests on oxides, the gap in r²SCAN with a U missed measured ones by 0.5 eV on average, and was about as often too wide as too narrow."], "caution": "Some of these results are doubtful; see the notes after them.", "structure": {"cell": {"a": 8.458, "b": 5.468, "c": 6.801, "beta": 89.5}, "sites": [["Na", "2a", 0, 0, 0], ["Cr", "2c", 0, 0, 0.5], ["Cr", "4i", 0.3608, 0, 0.274], ["O", "4i", 0.2263, 0, 0.4481], ["O", "4i", 0.2811, 0, 0.0637], ["O", "8j", 0.0274, 0.2478, 0.7061]], "relaxed_in": "r²SCAN+U (U = 1 eV on Cr)", "starting_structure": "a calculated one from the Materials Project"}, "values": {"magnetic_order": "antiferromagnetic", "kind_of_order_is_decided_in_this_method": true, "net_moment_μB_per_formula_unit": 0.0, "site_moments_μB": {"Cr1": [2.32, -2.32], "Cr2": [0.05, -0.05], "O1": [0.03, -0.03]}, "list_of_orders": [{"order": "the ground state's order (spins opposed in half of the Cr1–Cr1 pairs at 5.04 Å and all at 6.80 Å)", "energy_meV_per_magnetic_atom": -4.9}, {"order": "spins opposed in half of the Cr1–Cr1 pairs at 5.04 Å and none at 6.80 Å", "energy_meV_per_magnetic_atom": -4.9}, {"order": "parallel spins", "energy_meV_per_magnetic_atom": 0}, {"order": "spins opposed in none of the Cr1–Cr1 pairs at 5.04 Å and all at 6.80 Å", "energy_meV_per_magnetic_atom": 0.0}, {"order": "spins opposed in all of the Cr1–Cr1 pairs at 5.04 Å and all at 6.80 Å", "energy_meV_per_magnetic_atom": 8.7}]}, "ground_state": {"method": "r²SCAN+U", "program": "dft", "energy_above_hull_meV_per_atom": 0}, "notes_on_the_results": {"notes": ["By their coarse meshes of k-points, the list's energies can be several meV off.", "Spins are opposed in half of the Cr1–Cr1 pairs at 5.04 Å and in all at 5.47 Å. The spins form alternating (111) layers, 3.8 Å apart.", "This is the lowest state found from seven collinear starts. The list's distances and energies, per magnetic atom, are from rougher runs with fewer k-points, on the structure relaxed from parallel spins. With the full k-points, and relaxed only where that promised a gain, this state lies 4.9 meV per magnetic atom below parallel spins. Relaxing this order promised next to no gain, so its structure is the one to which the parallel start relaxed. The list leaves out further states, from +8.7 up. The atoms that count as magnetic here are 1/3 of the Cr."]}}